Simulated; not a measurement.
{"title": "HBr splitting its H–Br bond, from starts over In and O, on hydroxylated bixbyite In₂O₃(111), with 3.4 bridging OH per nm²", "sort": "an etchant's dissociation", "process": "chemical etching, by neutral molecules or atoms in a vacuum, with no ions, light or solvent", "equation": "the surface + HBr(g) → Br (held as an anion, with a Bader charge of -0.7, near the surface but with no covalent bond to it) + H (on 1 O)", "notation": "A star marks an atom that is bound to the rest of the solid, a dot a dangling bond, and (g) one molecule or atom in the gas.", "surface": "hydroxylated bixbyite In₂O₃(111), with 3.4 bridging OH per nm².", "molecules": ["HBr, hydrogen bromide"], "series": [{"series": "A molecule parts over two of the surface's atoms (the proton's relay: none; the surface: hydroxylated bixbyite In₂O₃(111), with 3.4 bridging OH per nm²; the atoms to which its halves are drawn: In and O)", "what_changes": "the etchant", "here": "HBr"}, {"series": "A molecule parts over two of the surface's atoms (the etchant: HBr; the proton's relay: none; the atoms to which its halves are drawn: a cation and O)", "what_changes": "the surface and its site", "here": "hydroxylated bixbyite In₂O₃(111), with 3.4 bridging OH per nm²; In and O"}], "method": {"slab": "The slab was cut from the bulk crystal, with 3 trilayers, of which the lowest is held. Water was split on it, at places that were sought with the learned potential PET-MAD and ranked in r²SCAN+rVV10. Its back has the same ending, which is held too. For this record DFT relaxed all but the 49 held atoms of the slab's 138 (In₄₈H₁₂O₇₈), in a periodic cell of 14.32 by 14.32 Å at 120° (1.78 nm²) that is 25 Å high. The cell's sides and the held atoms' places were set beforehand, with our DFT code, another plane-wave PAW code.", "dft": "Plane-wave PAW DFT in VASP 6.6.1, with a cutoff of 500 eV, the Γ point alone, Gaussian smearing of 0.01 eV and a dipole correction. Each gas is one molecule in a box, at the same cutoff. The PAW datasets are VASP's Br_GW, H_GW, In_d and O_GW_new, whose projectors are applied in real space on slabs. Structures were converged on r²SCAN+rVV10's own forces, to 0.03 eV/Å unless a doubt says otherwise, by our optimiser, in which a learned potential only chooses the next point. Each energy is then a single point from a fresh start, with its total moment held at a whole number. Where a closed shell on a slab had orbitals that polarise easily, or a narrow gap, a start with opposed moments was tried too, and a triplet if that won, if the gap was narrow or, in r²SCAN+rVV10, if one atom had filled and empty levels close together. A molecule with a small gap was tried at other total moments. Other methods began from r²SCAN+rVV10's moments, and on a slab kept an open shell's total. The lowest state is given, and that search can miss a lower one. The values in HSE06-D3(BJ), rev-vdW-DF2 and RPBE are such single points on r²SCAN+rVV10's structures, and not those methods' own minima or saddles. RPBE has no dispersion term, so can put a state that dispersion binds, as it does a large adsorbed molecule, far too high. Short launches in RPBE start each run, seed its spins, and print the charges of r²SCAN+rVV10's orbitals, which they then hold still. Their energies and forces, of which VASP can warn, aren't used. HSE06's exact exchange is on VASP's coarser grid (PRECFOCK = Fast), which by an estimate puts about 1% of such cases off by 0.02 to 0.05 eV, or over 10% of a small value.", "search": "Paths were searched with the potential PET-MAD (PET-MAD-S 1.6, learned from r²SCAN without spin), with D3(BJ) added. From 5 choices of reacting atoms it relaxed 128 poses with the bonds half made, tried to climb from 7 of them to saddles, and drove the bonds from 16 other starts, and found 16 paths, repeats included. The choices were of these sorts: over two bonded atoms; over two atoms that aren't bonded. One of the lowest paths was then tried in DFT. A lower path, or another reaction altogether, may exist. Any barrier between the gas and the path's start wasn't searched for in DFT. Beside those counts, a second search from 25 new starts, with another learned potential, offered DFT no further path.", "zero_point_terms": "They are harmonic, from the vibrations of 12 atoms at and around the reacting bonds, with all the others held. DFT's are from central differences of 0.03 Å, which soften the turning of an X–H, so that a free H₂'s or HF's reads up to about 200i cm⁻¹. "}, "known_errors": ["This sort of step hasn't been checked against measurements. Where 17 saddles from the same search were set against experiments, mostly for small molecules on silicon and metals, r²SCAN+rVV10's energy from the gas was off by 0.38 eV on average (70% of their mean size), and too low in 16. These checks, and any counts of repeated searches, are from calculations in our DFT code, another code. The quickest 26 of 28 steps that were searched afresh in both codes had the same sort of outcome, though in one a search found only a part of the path. Their r²SCAN+rVV10 barriers and other energies differed by a mean 0.018 eV (under 2%), and by at most 0.05 eV but for two reaction energies (0.13 and 0.28 eV), whose searches probably found different products. The other 2 weren't compared.", "In a random 44 steps with a whole barrier, a harder search from another seed moved that by a mean 0.04 eV (3%), and lowered no highest saddle by over 0.05 eV, but in two it found only a barrier 0.3 or 0.5 eV (5 or 48%) higher. Of eight with a partial or stray path, it lowered one by 1.05 eV (75% of those barriers' mean). Of 11 with no barrier, it gave a saddle in one. ", "Energies are electronic ones, extrapolated to no smearing, with no zero-point, thermal or entropy terms and no spin–orbit coupling. They hold for this slab and coverage, and the slab's size wasn't varied for this case."], "reacting_bonds": {"mechanism_searched": "The molecule's Br is drawn towards In, but may end elsewhere. Its H is drawn towards O, but may end elsewhere.", "site_and_mechanism": "over two atoms that aren't bonded", "bonds_to_break": ["Br139–H140"], "pairs_that_the_search_drew_together": ["In112–Br139", "O119–H140"]}, "outcome": "No barrier was found along this path. DFT followed it downhill to the reacted state. It starts 0.34 eV below the reactants apart, with the gas's nearest atom 2.7 Å from one of the surface's.", "values": [{"quantity": "barrier from the path's start to its end", "definition": "No saddle was found, in r²SCAN+rVV10. The other methods didn't test that.", "eV": {"r²SCAN+rVV10": 0.0}}, {"quantity": "reaction energy", "definition": "The energy of the path's end less that of the reactants apart. It's negative where the step releases energy. The product is the minimum in which this path ends, and may not be the lowest.", "eV": {"r²SCAN+rVV10": -1.9, "HSE06-D3(BJ)": -1.99, "rev-vdW-DF2": -1.7, "RPBE": -1.21}, "agreement": "The slab's 3 methods with dispersion agree on the sign, and span 0.29 eV, or 15% of r²SCAN+rVV10's value. RPBE, without dispersion, has the same sign as r²SCAN+rVV10.", "zero_point_term_to_add_eV": {"r²SCAN+rVV10": 0.15}}, {"quantity": "reaction energy to the lowest product found", "definition": "The energy of the same bond's splitting, to the lowest product of a separate search over sites and conformers, which a learned potential proposed and DFT relaxed. No path to that product was calculated. This case's series take this value. Its route or site: over two bonded atoms. In it In102 is bonded to O100, O99, O98, O78, O118 and Br139; O118 is bonded to H140, In109, In106 and In102; Br139 is bonded to In102; H140 is bonded to O118.", "eV": {"r²SCAN+rVV10": -2.16, "HSE06-D3(BJ)": -2.27, "rev-vdW-DF2": -1.86, "RPBE": -1.28}, "agreement": "The slab's 3 methods with dispersion agree on the sign, and span 0.41 eV, or 19% of r²SCAN+rVV10's value. RPBE, without dispersion, has the same sign as r²SCAN+rVV10."}], "states": {"about": "All of these are r²SCAN+rVV10's, unless a key names another method. An atom's number is its place in the cell, and a bonded neighbour is any atom within about 1.3 times the sum of the covalent radii, which at a saddle can be a mere contact. Energies count from the surface before the step, with any arriving gas far away. Stiff vibrations are the harmonic ones above 1300 cm⁻¹, of the atoms around the reacting bonds alone. A slab's gap and edges are those of the whole thin slab at its k-points, surface states and underside included, so they aren't the material's own. Where a molecule has no bound empty level, its LUMO is a state of its box. The dipole is the whole cell's, and is positive where its positive end is on top. Bader's charges are from VASP's smooth valence density, in basins that critic2 found, and in tests lay up to 0.23 e from those of our DFT code (about 6% of Si's, and 10% of H's). ", "in_order": [{"state": "the surface before the step", "is": "a minimum", "bonded_neighbours_Å": {"In112": "O87 2.12, O123 2.13, O125 2.14, O121 2.15, O93 2.33", "O119": "In104 2.10, In105 2.14, In110 2.16"}, "bader_charges_e": {"In112": 1.88, "O119": -1.22}, "gap_eV": {"r²SCAN+rVV10": 1.73, "HSE06-D3(BJ)": 2.7}, "band_edges_from_the_vacuum_eV": {"r²SCAN+rVV10": {"highest_filled": -5.78, "lowest_empty": -4.04}, "HSE06-D3(BJ)": {"highest_filled": -6.47, "lowest_empty": -3.77}}, "dipole_e_Å": -0.02}, {"state": "the arriving gas", "is": "a molecule of HBr", "lengths_Å": {"Br139–H140": 1.42}, "stiff_vibrations_per_cm": [2650], "bonded_neighbours_Å": {"Br139": "H140 1.42", "H140": "Br139 1.42"}, "bader_charges_e": {"Br139": -0.13, "H140": 0.13}, "homo_lumo_gap_eV": {"r²SCAN+rVV10": 6.77, "HSE06-D3(BJ)": 7.31}}, {"state": "the path's start", "is": "no minimum, but the point from which DFT's free relaxation began, as the potential's search placed it", "energy_eV": -0.34, "lengths_Å": {"Br139–H140": 1.43, "In112–Br139": 4.87, "O119–H140": 2.87}}, {"state": "the path's end", "is": "a minimum", "energy_eV": -1.9, "lengths_Å": {"Br139–H140": 2.28, "In112–Br139": 4.94, "O119–H140": 3.22}, "stiff_vibrations_per_cm": [3362], "bonded_neighbours_Å": {"In112": "O87 2.09, O123 2.10, O121 2.11, O125 2.20, O93 2.29", "O119": "In104 2.10, In105 2.12, In110 2.17", "Br139": "none", "H140": "O125 0.99"}, "bader_charges_e": {"In112": 1.89, "O119": -1.22, "Br139": -0.73, "H140": 0.66, "sum over the atoms from the gas": -0.07}, "gap_eV": {"r²SCAN+rVV10": 1.67, "HSE06-D3(BJ)": 2.38}, "dipole_e_Å": -0.86, "other_bonds_since_the_reactants": "O125–H140 formed"}]}, "structures": {"about": "Positions in Å of the reacting groups and the atoms that hold them, with the vacuum along +z. The minima and saddles are r²SCAN+rVV10's. The slab is periodic in its plane, so two bonded atoms may be printed a cell apart.", "the path's start": "O87 6.99 6.03 12.40; O93 9.00 7.49 13.50; In104 2.11 9.09 13.99; In105 5.36 9.40 14.13; In110 3.49 6.05 14.37; In112 7.28 6.28 14.48; O119 3.79 8.14 14.83; O121 5.46 5.24 14.94; O123 8.96 5.05 14.93; O125 6.89 8.29 15.13; Br139 4.77 7.36 18.51; H140 5.29 7.57 17.20", "the path's end": "O87 6.99 6.02 12.39; O93 8.94 7.49 13.55; In104 2.10 9.09 13.97; In105 5.31 9.49 14.10; In110 3.50 6.05 14.35; In112 7.32 6.15 14.45; O119 3.80 8.16 14.78; O121 5.48 5.22 14.93; O123 9.01 5.01 14.94; O125 6.84 8.19 15.12; Br139 7.37 9.94 17.62; H140 6.74 8.37 16.08"}, "run_times": ["search for the step's paths with the learned potential PET-MAD and D3(BJ) (140 atoms): 1,130 s on 16 vCPUs (AMD EPYC).", "starts for a second search with the learned potential PET-MAD and D3(BJ) (140 atoms): 352 s on 8 vCPUs (AMD EPYC).", "searches for saddles and their ends with a learned potential, and not DFT (140 atoms): 12 s on one shared H100.", "r²SCAN+rVV10 relaxation in VASP, with the learned potential PET-MAD choosing the steps, 2 runs (138 to 140 atoms): 977 to 1,818 s each on 32 vCPUs (AMD EPYC, Intel Xeon).", "r²SCAN+rVV10 single point in VASP, after a rough start in RPBE, 4 runs (138 to 140 atoms): 496 to 793 s each on 32 vCPUs (AMD EPYC, Intel Xeon).", "r²SCAN+rVV10 relaxation of a molecule in VASP, with the learned potential PET-MAD choosing the steps (2 atoms): 61 s on 8 vCPUs (AMD EPYC).", "r²SCAN+rVV10 single point of a molecule in VASP, after a rough start in RPBE (2 atoms): 95 s on 8 vCPUs (AMD EPYC).", "r²SCAN+rVV10 search for saddles and their ends in VASP, with the learned potential PET-MAD choosing the steps (140 atoms): 3,691 s on 32 vCPUs (AMD EPYC).", "search for the lowest product with the learned potential PET-MAD and D3(BJ) (140 atoms): 524 s on 16 vCPUs (AMD EPYC).", "rev-vdW-DF2 single point in VASP, after a rough start in RPBE, 3 runs (138 to 140 atoms): 342 to 1,348 s each on 16 vCPUs (AMD EPYC, Intel Xeon).", "RPBE single point in VASP, after a rough start in RPBE, 3 runs (138 to 140 atoms): 389 to 457 s each on 16 vCPUs (AMD EPYC, Intel Xeon).", "HSE06-D3(BJ) single point in VASP, after a rough start in RPBE, 3 runs (138 to 140 atoms): 1,766 to 2,207 s each on 32 vCPUs (AMD EPYC, Intel Xeon).", "rev-vdW-DF2 single point of a molecule in VASP, after a rough start in RPBE (2 atoms): 32 s on 8 vCPUs (AMD EPYC).", "RPBE single point of a molecule in VASP, after a rough start in RPBE (2 atoms): 15 s on 8 vCPUs (AMD EPYC).", "HSE06-D3(BJ) single point of a molecule in VASP, after a rough start in RPBE (2 atoms): 23 s on 8 vCPUs (AMD EPYC).", "r²SCAN+rVV10 force constants by finite differences in VASP, 2 runs (138 to 140 atoms): 9,316 to 17,410 s each on 32 vCPUs (AMD EPYC).", "r²SCAN+rVV10 force constants by finite differences in VASP (2 atoms): 238 s on 8 vCPUs (AMD EPYC)."]}